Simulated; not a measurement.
{"formula": "Nb3Sn", "space_group": "Pm-3n", "property": "relaxed structure and ground state", "method": {"name": "vdW-DF3-opt2", "program": "VASP 6.6.1", "in_general": "The crystal is relaxed with density functional theory in VASP, a plane-wave PAW code, using vdW-DF3-opt2, a nonlocal van der Waals functional, with spin. DFT starts from a learned potential's guess (PET-MAD or PET-OMat) where that lies near the starting structure, and from the starting structure too where the guess goes far. A few collinear magnetic orders are tried wherever a moment survives, and the relaxation keeps the starting symmetry unless such an order lowers it. All this is at 0 K, for perfectly ordered crystals, without zero-point energy, spin–orbit coupling or a Hubbard U. VASP gives the energies, forces and stresses, and our own optimiser moves the atoms and the cell, with the stress corrected for the finite cutoff."}, "values": {"volume_Å3_per_atom": 18.44, "density_g_per_cm3": 8.95, "formation_energy_eV_per_atom": -0.175, "band_gap_eV": 0.0, "magnetic_order": "none"}, "structure": {"cell": {"a": 5.283}, "sites": [["Nb", "6c", 0.25, 0, 0.5], ["Sn", "2a", 0, 0, 0]], "relaxed_in": "vdW-DF3-opt2", "starting_structure": "a measured one from the Crystallography Open Database", "before_relaxation": {"space_group": "Pm-3n", "cell": {"a": 5.289}, "sites": [["Nb", "6c", 0.25, 0, 0.5], ["Sn", "2a", 0, 0, 0]]}}, "measured": ["Measured at an unlisted temperature: a = 5.289 Å (Transactions of the Metallurgical Society of AIME 230, 1494, 1964; COD 1523423). The relaxed volume is 0.3% smaller."], "notes_on_the_results": {"notes": ["Relaxed Nb₃Sn: space group Pm-3n, 8 atoms in the primitive cell, 18.44 Å³ per atom, 8.95 g/cm³", "Neighbours: Nb has 10 Nb (2 at 2.64 and 8 at 3.24 Å) and 4 Sn at 2.95 Å. Sn has 12 Nb at 2.95 Å [icosahedron].", "Formation energy: −0.175 eV per atom, from bcc Nb (space group Im-3m) and white Sn (space group I4_1/amd; vdW-DF3-opt2 puts this form 13 meV per atom lower than grey Sn).", "Magnetism: no moments. No lower state came from starting with parallel or opposed spins.", "Band gap (vdW-DF3-opt2): none, so it is a metal. The density of states at the Fermi level, averaged over about 0.1 eV, is 1.90 per eV per atom."]}, "run_times": {"this_calculation": ["The learned potential PET-MAD, first guess at the structure, which DFT may not use (8 atoms): 15 s on 4 vCPUs (AMD EPYC).", "VASP, vdW-DF3-opt2 single point, 6 runs (8 atoms): from 49 s (256 k-points, light settings) to 2.1 min (256 k-points, spin-polarised, light settings) on 16 vCPUs, summing to 8.6 min.", "VASP, vdW-DF3-opt2 single point, 3 runs (16 atoms, 128 k-points, spin-polarised, light settings): 3.8 to 4.6 min each on 32 vCPUs, summing to 12 min.", "The learned potential PET-OMat, finite-difference Hessian to precondition DFT's relaxation (8 atoms): 10 s on 4 vCPUs (Intel Xeon).", "VASP, vdW-DF3-opt2 relaxation (8 atoms, 128 k-points, 4 steps): 2.5 min on 16 vCPUs (Intel Xeon).", "VASP, vdW-DF3-opt2 single point with band energies (8 atoms, 500 k-points, bands at 48 k-points): 2.7 min on 16 vCPUs (Intel Xeon).", "Together these used 10 vCPU-hours."]}}